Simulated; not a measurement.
{"formula": "Ba4RuRe2O12", "space_group": "R-3m", "property": "band gap", "method": {"name": "HSE06, without phonons or spin–orbit coupling, but for the values that name the coupling", "program": "dft", "known_error": "In our tests on 13 compounds of Ru, Rh or Os without moments, to which it gave under 2.3 eV, HSE06's gap was always wider than the measured one, by 0.35 eV on average."}, "notes": ["The change that spin–orbit coupling makes to the gap is from HSE06 made self-consistent with it.", "Coordinates of k are in the reciprocal axes of the conventional cell."], "structure": {"cell": {"a": 5.688, "c": 27.781}, "sites": [["Ba", "6c", 0, 0, 0.1322], ["Ba", "6c", 0, 0, 0.2906], ["Ru", "3a", 0, 0, 0], ["Re", "6c", 0, 0, 0.4175], ["O", "18h", 0.1563, 0.8437, 0.4533], ["O", "18h", 0.1606, 0.8394, 0.6242]], "relaxed_in": "r²SCAN", "starting_structure": "a guess, made by putting other elements into another crystal's structure, and relaxing or resizing it with learned potentials"}, "values": {"band_gap_eV": 1.11, "gap_type": "direct", "valence_top_at": "zone-boundary point k = (0, 0.5, 1)", "conduction_bottom_at": "zone-boundary point k = (0, 0.5, 1)", "least_direct_gap_eV": 1.11, "band_gap_with_spin_orbit_eV": 1.0, "least_direct_gap_with_spin_orbit_eV": 1.0}, "ground_state": {"method": "r²SCAN", "program": "dft", "energy_above_hull_meV_per_atom": 0, "band_gap_eV": 0.54, "band_gap_with_spin_orbit_eV": 0.45, "magnetic_order": "none"}, "run_times": {"this_property": ["HSE06 single point with band energies (19 atoms, 64 k-points, bands at 2 k-points): 1.8 min on 16 vCPUs (Intel Xeon).", "HSE06 single point (19 atoms, 16 k-points): 14 s on 16 vCPUs (Intel Xeon).", "HSE06+SOC single point (19 atoms, 16 k-points): 69 s on 16 vCPUs (Intel Xeon).", "Together these used 51 vCPU-minutes."]}}